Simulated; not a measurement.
{"formula": "C12H8CoCuN8O4", "space_group": "C2/c", "property": "band gap and magnetic moments under pressure", "method": {"name": "r²SCAN+rVV10, from cells of slightly less and more volume with the shape and atoms relaxed, at 0 K", "program": "dft", "known_error": "In our tests of r²SCAN on nine mostly stiff crystals without moments, the gap's dE/d ln V was on average 1.0 eV from the measured one and its dE/dP 7 meV per GPa, though a soft crystal's error per GPa can be many times that, and those tests say nothing of a magnet's slopes."}, "notes": ["The remaining notes are on the crystal's structure and ground state.", "r²SCAN makes azides too stable beside N₂. So an azide can seem stable though the real one would release energy by giving off N₂.", "Without a U, the gap in r²SCAN+rVV10 of a compound with moments on an open d shell can be several times too narrow.", "r²SCAN+rVV10 can choose the wrong magnetic order, or give one to a crystal that really has none."], "caution": "Some of these results are doubtful; see the notes after them.", "structure": {"cell": {"a": 12.612, "b": 13.491, "c": 10.358, "beta": 105.87}, "sites": [["Cu", "4a", 0, 0, 0], ["Co", "4e", 0, 0.145, 0.25], ["C", "8f", 0.1337, 0.3419, 0.3055], ["C", "8f", 0.1383, 0.0429, 0.8176], ["C", "8f", 0.1928, 0.2267, 0.1766], ["C", "8f", 0.2114, 0.4103, 0.2904], ["C", "8f", 0.2194, 0.1149, 0.7886], ["C", "8f", 0.2272, 0.2096, 0.8428], ["O", "8f", 0.1045, 0.0639, 0.9187], ["O", "8f", 0.1112, 0.0303, 0.2409], ["N", "8f", 0.0289, 0.2745, 0.5851], ["N", "8f", 0.0374, 0.2054, 0.5245], ["N", "8f", 0.0468, 0.134, 0.4577], ["N", "8f", 0.1222, 0.2521, 0.2471], ["H", "8f", 0.0775, 0.3592, 0.3649], ["H", "8f", 0.171, 0.2334, 0.8989], ["H", "8f", 0.1827, 0.1533, 0.1329], ["H", "8f", 0.217, 0.4824, 0.3376]], "relaxed_in": "r²SCAN+rVV10", "starting_structure": "a measured one from the Crystallography Open Database"}, "values": {"gap_slope_with_pressure_meV_per_GPa": -31.6, "gap_slope_with_log_volume_eV": 0.36, "least_direct_gap_slope_with_log_volume_eV": 0.35, "log_moment_slope_with_log_volume": 0.0, "hydrostatic_bulk_modulus_GPa": 11.3}, "ground_state": {"method": "r²SCAN+rVV10", "program": "dft", "energy_above_hull_meV_per_atom": 301, "band_gap_eV": 0.98, "magnetic_order": "ferromagnetic", "kind_of_order_is_decided_in_this_method": false}, "notes_on_the_results": {"notes": ["With 2% less and more volume (steps of 0.02 in ln V), and the shape and atoms relaxed, in the same magnetic order, the pressure changes by +0.23 and −0.22 GPa, which is a bulk modulus of 11.3 GPa. Each 1% of volume changes a by −0.13%, b by 0.26% and c by 0.69%, and the angles too.", "The r²SCAN+rVV10 gap changes by −8 meV when squeezed and by +6 meV when stretched, so dE/d ln V is 0.36 eV and dE/dP is −31.6 meV per GPa.", "The least direct gap changes by −8 meV when squeezed and by +6 meV when stretched, so its dE/d ln V is 0.35 eV and its dE/dP is −31.2 meV per GPa.", "The integral of the spin density's size, which is 0.13 μB per atom, changes by +0.01% when squeezed and by 0.00% when stretched, so d ln m/d ln V is 0.00. The net moment doesn't change.", "A slope of under 1 eV in the volume is within the method's error, so even its sign is unsure.", "The remaining notes are on the crystal's structure and ground state.", "The magnetic order is undecided, since the lowest states are too close to rank with confidence."]}, "run_times": {"this_property": ["r²SCAN+rVV10 relaxation in a fixed cell, 7 runs (68 atoms, 45 k-points, spin-polarised): from 2.4 min (5 steps) to 6.2 min (7 steps) on 16 vCPUs (Intel Xeon), summing to 28 min.", "r²SCAN+rVV10 single point with band energies, 3 runs (68 atoms, 45 k-points, spin-polarised): from 83 s (bands at 39 k-points) to 1.9 min (bands at 33 k-points) on 16 vCPUs (Intel Xeon), summing to 4.9 min.", "Together these used 8.7 vCPU-hours."]}}